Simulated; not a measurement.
{"formula": "RbCoPu2S4", "space_group": "Cmcm", "property": "orbital make-up of the electronic states", "method": {"name": "r²SCAN, with Löwdin's projections of the states", "program": "our DFT code", "known_error": "In our tests on 61 crystals, our DFT code and VASP agreed within 0.05 eV on a centre and 1 point on a share nine times in ten, but another choice of orbitals often changes a share by 10 to 60% of itself, and typically moves a centre by 0.1 eV, or by 0.3 for an early metal's d and 0.7 for a metal's p."}, "notes": ["Our DFT code projects the states on free atoms' orbitals, made orthogonal by Löwdin's method, and our own script averages over energy, so counts and shares are approximate.", "A shell's centre is the mean energy of the middle 80% of its filled states, over all its element's atoms, and its marks are the means around their 10% and 90% points. Its count includes its share of the bonds, so a formally empty shell has one too.", "Energies are from the Fermi level, and states are counted down to −12 eV, or −17 for Rb 4p, Pu 6d and S 3p. A shell may have gaps between its marks, so its centre is a mean and needn't be a level. Weight in a distant band can pull a mark far out, and the centre too.", "In reality the 5f states of Pu are much changed by spin–orbit coupling and by correlation, which are left out, so their figures are only a rough guide.", "Densities of states are of both spins, and are converged to about 5%, except beside narrow peaks and in dips. Those at the Fermi level are averaged over about 0.1 eV, so beside a steep edge they take in its tail.", "The empty d shell of Rb isn't projected on, though those of Ca, Sr and Ba are. So the other atoms' figures take in part of that weight, and can read up to about a fifth higher than they would beside one of those three.", "The rest of the states lies in shells that aren't named, such as most elements' outer s, or in no orbital, as between the atoms. Most metals' empty p shells aren't projected on, so their neighbours' counts and shares take in part of that weight.", "The d shell of Pu is wide enough to take in part of the neighbours' states, so its weight in the filled states and at the Fermi level can be too high.", "These states are calculated without spin–orbit coupling, which would split Rb 4p.", "The remaining notes are on the crystal's structure and ground state.", "A partly filled 5f shell has several states in r²SCAN, and a calculation can end in one that is up to 0.1 eV per atom above the lowest, with another gap and another ranking of the magnetic orders. In our tests, r²SCAN's volumes for metals with moments on plutonium ran from 6% too small to 10% too large.", "The ground state's moments on plutonium are the spins alone, without the orbital moments that spin–orbit coupling brings. The real moments on plutonium, and their order, may be quite different, and in many such metals they vanish.", "DFT can miss strong correlation in the 5f bands of plutonium, so the real states at the Fermi level may be quite different.", "Without a U, r²SCAN can turn an insulating sulfide or selenide with moments into a metal, as r²SCAN did GaV₄S₈ in our tests, though most such metals had no gap in HSE06 either.", "r²SCAN can give a metal moments that are too large, or that the real one lacks, and can choose the wrong order.", "r²SCAN puts the magnetic metals Cr, Fe and Co too low in energy beside many of their compounds, so this crystal's energy above the hull may be too high."], "values": {"filled_shells": {"Rb 4p": {"electrons_per_atom": 6.0, "centre_eV": -11.63, "lower_mark_eV": -11.8, "upper_mark_eV": -11.5}, "Co 3d": {"electrons_per_atom": 7.7, "centre_eV": -2.29, "lower_mark_eV": -4.7, "upper_mark_eV": -0.8}, "Pu 6d": {"electrons_per_atom": 2.1, "centre_eV": null, "lower_mark_eV": null, "upper_mark_eV": -1.9}, "Pu 5f": {"electrons_per_atom": 5.4, "centre_eV": -1.0, "lower_mark_eV": -2.4, "upper_mark_eV": -0.5}, "S 3p": {"electrons_per_atom": 4.7, "centre_eV": -3.78, "lower_mark_eV": -5.2, "upper_mark_eV": -2.2}}, "states_at_the_fermi_level_per_eV_per_atom": 0.26, "mean_states_per_eV_per_atom_in_ranges_from_the_fermi_level": {"−1.5 to 0 eV": 1.11, "−0.3 to 0 eV": 0.17, "0 to 0.3 eV": 0.37, "0 to 1.5 eV": 0.52}, "shares_at_the_fermi_level_percent": {"Pu 5f": 47, "Co 3d": 33, "Pu 6d": 10, "S 3p": 5, "the rest": 4}, "states_at_the_fermi_level_per_eV_per_atom_of_its_element": {"Co 3d": 0.69, "Pu 6d": 0.11, "Pu 5f": 0.49, "S 3p": 0.027}}, "structure": {"cell": {"a": 4.041, "b": 14.138, "c": 13.696}, "sites": [["Rb", "4c", 0, 0.1087, 0.25], ["Co", "4c", 0, 0.8435, 0.25], ["Pu", "8f", 0, 0.3664, 0.0566], ["S", "4a", 0, 0, 0], ["S", "4c", 0, 0.4243, 0.25], ["S", "8f", 0, 0.2558, 0.6137]], "relaxed_in": "r²SCAN", "starting_structure": "a calculated one from the Alexandria database"}, "ground_state": {"method": "r²SCAN", "program": "our DFT code", "energy_above_hull_meV_per_atom": 13, "magnetic_order": "antiferromagnetic"}, "notes_on_the_results": {"notes": ["Part of Pu 6d lies far down, among the s bands, which pull its lower mark down to −13.5 eV, and can pull its centre too, which comes out at −5.44 eV, so neither is given as a value.", "Within 1.5 eV of the Fermi level the density of states, per eV and atom and averaged over about 0.1 eV, is highest (1.78) at −0.95 eV. It stays above half of that from −1.48 to −0.38 eV. Within 1.5 eV of the Fermi level it is lowest (0.15) at −0.20 eV."]}, "run_times": {"this_property": ["Our DFT code, r²SCAN single point with density of states (32 atoms, 81 k-points, 400-point k-mesh for the density of states, spin-polarised): 3.4 min on 16 vCPUs (AMD EPYC)."]}}